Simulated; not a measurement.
{"material": "amorphous SiO₂/largely crystalline HfO₂ with an oxide layer of 50% B and 50% Sc", "family": "dipole layers between amorphous silica and largely crystalline hafnia", "design": {"dopant": "B", "codopant": "Sc", "share": 50}, "added_cations_1e14_per_cm2": {"B": 3.63, "Sc": 3.63}, "method": "Learned potentials made this structure. NEP89 quenched the two films, and PET-MAD relaxed them, and then, with every mass set to 25 u, melted the middle of the stack at 5000 K, held it at 3200 K for 4.5 ps, cooled it to 1400 K in 9 ps and then to 100 K, and relaxed it. r²SCAN at 500 eV (PAW, Γ point, dipole correction) then relaxed it for up to 12 steps, towards 0.12 eV/Å. Atoms tagged 0 stayed where the potentials put them, and those tagged 2 moved as one body. The undoped stacks' and crystalline oxides' values were calculated beforehand in the DFT code, with the same PAW files. A threshold shift is the vacuum step of a blank, which is the same stack with a layer of HfO₂, less this stack's.", "check_against_measurements": "This method missed its check: for six elements, differences between mean shifts were 0.32 V off, where 0.25 was allowed and predicting no change gives 0.44. That supports a large change's direction, and not its size. The other quantities are unchecked. No measured shift was compared for B. Measured with Sc alone, in other stacks: −0.05 V for a whole film of its oxide, with fixed charge taken out (Adachi et al., ECS Transactions 11(4), 157, 2007).", "limits": "There is no silicon channel, gate metal or fixed charge, and the layer was put at the interface by hand. The potentials have no explicit long-range electrostatics. PET-MAD's energies favour large dipoles more than r²SCAN's do, so it probably exaggerates differences between layers. The slab's free faces can set its gap. The melt's height is fixed by an assumed volume for each oxide, which the added thickness mostly repeats.", "note": "This is one small glass. Its step scatters from glass to glass by 0.6 to 1.2 V, depending on the layer, so only the mean of many is a prediction. A state's shares are as the DFT code divides it among the atoms, and another division would give other shares.", "zero_of_the_shifts": "The blank only adds HfO₂ to HfO₂, which should shift nothing, yet its vacuum step lies 0.26 ± 0.05 V from that of the stack with no layer, for an unknown cause. So the zero of these shifts is unsure by about that much, and those from the blank were mostly more negative than the measured ones. This layer's mean shift is negative from the blank and positive from the stack with no layer, so the calculation doesn't show which way it moves a threshold.", "threshold_shift_of_all_cells_V": {"mean": -0.208, "standard_error": 0.075, "cells": 126, "mean_from_the_stack_with_no_layer": 0.061}, "r2SCAN": {"vacuum_step_hafnia_less_silica_eV": -3.175, "slab_gap_eV": 3.182, "highest_filled_state_shares": {"O": 0.95, "Si": 0.04, "Hf": 0.0, "Sc": 0.0, "B": 0.0}, "lowest_empty_state_shares": {"O": 0.4, "Si": 0.0, "Hf": 0.6, "Sc": 0.0, "B": 0.0}, "threshold_shift_V": 1.587, "largest_force_left_eV_per_angstrom": 1.601, "dopants": {"B": {"effective_coordination_number": 2.67, "oxygen_bond_angstrom": 1.341, "share_of_its_oxygens_on_Si": 0.1, "share_of_its_oxygens_on_Hf": 0.5}, "Sc": {"effective_coordination_number": 4.15, "oxygen_bond_angstrom": 2.016, "share_of_its_oxygens_on_Si": 0.5, "share_of_its_oxygens_on_Hf": 0.44}}, "Si_O_Si_bridges": 43, "oxygens_on_one_Si": 10, "O_O_bonds": 0}, "structure_from_the_learned_potentials": {"cell_angstrom": [10.5, 10.5, 29.0], "elements": "O Si O O Si O O O O O O O Si Si O O Si Si O O Si O O O O O O Si Si O Si Si O Si Si Si O Si O O O Si Si O O O O O Si Si O O Si Si O O O O O O Si O O O O Si O O O O Si O O O O Hf O O Hf O O O O O O O Hf O O O O O O Hf O O O O Hf O O O Hf Hf O O Hf Hf O O O O O O O O Hf O Hf O Hf Hf O Hf O Hf O Hf O Hf Hf O Hf O O Hf O Hf Hf O O Hf O Hf O Sc O O O O Sc O B O O B Sc O Sc O B O O B", "tags": "11101010001001110000010010011111101100010101111100010010000101001011001012222211221111222121212211221211112221111112122212222121211121212221121111111111111111111111", "positions_angstrom": [[9.491, 0.957, 15.636], [1.977, 6.562, 11.089], [10.383, 1.308, 10.668], [10.174, 3.996, 5.408], [6.615, 1.214, 11.983], [6.128, 1.006, 5.886], [5.933, 1.536, 10.505], [4.032, 7.667, 8.509], [0.287, 7.834, 7.724], [8.171, 8.088, 8.074], [5.554, 0.146, 12.622], [9.475, 1.37, 5.799], [5.433, 10.312, 6.78], [2.897, 4.12, 9.645], [9.512, 9.245, 10.066], [9.813, 8.266, 13.554], [9.619, 8.668, 8.474], [2.504, 10.096, 7.042], [2.319, 4.42, 5.786], [2.261, 8.677, 6.24], [0.765, 8.012, 6.18], [6.874, 7.101, 10.066], [1.303, 0.606, 6.669], [10.314, 9.224, 5.569], [8.454, 6.542, 12.064], [5.412, 8.695, 6.463], [7.575, 3.194, 5.71], [8.828, 2.298, 16.162], [5.051, 9.156, 12.323], [4.093, 4.133, 10.763], [6.944, 6.852, 11.646], [9.083, 0.342, 10.447], [10.095, 3.951, 9.98], [4.936, 7.294, 7.205], [4.429, 5.096, 12.033], [0.525, 2.824, 10.746], [6.409, 2.52, 8.012], [6.594, 1.3, 9.074], [6.242, 6.45, 7.652], [1.94, 2.828, 9.871], [8.523, 5.543, 8.632], [9.844, 6.834, 12.855], [10.264, 0.127, 6.453], [8.168, 1.074, 9.321], [0.757, 3.301, 12.258], [4.266, 9.124, 10.858], [4.426, 4.509, 13.538], [5.961, 5.604, 11.908], [9.132, 2.937, 6.116], [0.816, 5.0, 6.04], [6.099, 10.469, 8.263], [2.073, 7.974, 10.326], [6.217, 2.586, 6.387], [9.75, 4.507, 8.506], [1.996, 5.431, 9.951], [9.269, 3.171, 7.721], [0.504, 5.069, 7.638], [4.152, 6.164, 6.329], [0.719, 6.55, 5.476], [6.342, 8.182, 12.31], [3.755, 4.588, 6.559], [3.303, 6.304, 12.021], [2.544, 9.824, 8.634], [3.454, 4.271, 8.123], [0.601, 6.584, 11.884], [7.463, 6.754, 8.645], [6.685, 2.519, 12.876], [8.069, 0.419, 11.748], [3.888, 0.28, 6.639], [4.923, 3.544, 6.061], [3.299, 8.695, 9.581], [9.679, 10.195, 7.916], [6.12, 5.788, 17.906], [2.663, 2.328, 21.572], [10.437, 2.32, 21.767], [4.067, 7.57, 22.062], [2.695, 0.571, 23.523], [7.946, 0.572, 23.523], [2.372, 2.374, 19.407], [5.407, 9.678, 15.551], [10.431, 5.816, 21.771], [7.941, 4.071, 23.538], [9.222, 0.6, 19.894], [8.821, 5.676, 17.865], [3.741, 4.081, 19.78], [1.982, 4.951, 15.054], [9.314, 4.067, 22.062], [2.691, 4.068, 23.532], [0.256, 0.565, 23.582], [1.238, 4.09, 19.857], [2.654, 5.814, 21.575], [4.52, 7.5, 15.827], [7.904, 5.814, 21.577], [7.505, 5.822, 19.429], [7.913, 2.33, 21.576], [10.437, 9.315, 21.763], [9.781, 7.516, 16.245], [3.8, 7.477, 19.862], [1.404, 2.319, 23.154], [7.943, 7.568, 23.528], [1.332, 7.74, 19.27], [5.502, 7.574, 23.592], [8.917, 5.67, 15.647], [5.059, 0.63, 18.337], [1.046, 2.433, 17.983], [9.028, 4.03, 19.911], [4.067, 4.071, 22.062], [6.655, 2.322, 23.159], [5.183, 9.319, 21.77], [3.76, 2.186, 17.964], [6.552, 0.51, 19.79], [1.168, 10.012, 15.451], [8.96, 7.486, 19.852], [8.835, 2.432, 17.847], [3.579, 5.822, 17.794], [0.252, 7.568, 23.587], [5.03, 3.959, 18.034], [5.507, 0.571, 23.584], [9.319, 7.566, 22.059], [5.5, 4.071, 23.591], [7.709, 9.35, 19.406], [4.072, 0.573, 22.058], [2.691, 7.568, 23.529], [6.651, 5.82, 23.162], [5.188, 2.323, 21.769], [7.615, 2.387, 19.466], [5.18, 5.822, 21.776], [10.171, 7.326, 18.159], [2.661, 9.318, 21.574], [2.351, 5.762, 19.421], [10.346, 3.921, 18.295], [3.946, 9.338, 18.02], [1.403, 9.315, 23.154], [0.86, 5.684, 17.96], [7.913, 9.318, 21.575], [2.607, 9.264, 19.514], [0.249, 4.066, 23.588], [9.324, 0.567, 22.057], [6.653, 9.32, 23.156], [3.708, 0.577, 19.941], [6.484, 7.764, 19.324], [1.399, 5.815, 23.158], [6.491, 4.068, 19.682], [4.859, 7.385, 17.964], [9.642, 9.465, 18.353], [3.75, 5.452, 15.247], [6.212, 2.262, 17.996], [1.507, 1.928, 14.805], [6.619, 9.82, 17.576], [1.058, 0.139, 19.326], [0.794, 3.766, 14.174], [7.229, 5.446, 14.883], [6.646, 9.538, 16.176], [9.785, 3.746, 15.967], [9.974, 5.599, 13.962], [10.219, 10.453, 19.14], [6.266, 3.707, 14.41], [4.903, 4.055, 16.07], [9.654, 9.372, 15.156], [7.398, 2.646, 15.607], [4.717, 8.608, 14.99], [7.73, 9.122, 15.592], [4.252, 8.647, 13.696], [1.242, 0.754, 15.184]]}, "structure_after_r2SCAN": {"cell_angstrom": [10.5, 10.5, 29.0], "elements": "O Si O O Si O O O O O O O Si Si O O Si Si O O Si O O O O O O Si Si O Si Si O Si Si Si O Si O O O Si Si O O O O O Si Si O O Si Si O O O O O O Si O O O O Si O O O O Si O O O O Hf O O Hf O O O O O O O Hf O O O O O O Hf O O O O Hf O O O Hf Hf O O Hf Hf O O O O O O O O Hf O Hf O Hf Hf O Hf O Hf O Hf O Hf Hf O Hf O O Hf O Hf Hf O O Hf O Hf O Sc O O O O Sc O B O O B Sc O Sc O B O O B", "tags": "11101010001001110000010010011111101100010101111100010010000101001011001012222211221111222121212211221211112221111112122212222121211121212221121111111111111111111111", "positions_angstrom": [[9.048, 0.694, 15.214], [1.922, 6.478, 11.022], [10.367, 1.232, 10.634], [10.174, 3.996, 5.408], [6.602, 1.03, 11.954], [6.128, 1.006, 5.886], [5.917, 1.451, 10.514], [4.032, 7.667, 8.509], [0.287, 7.834, 7.724], [8.171, 8.088, 8.074], [5.555, -0.034, 12.606], [9.475, 1.37, 5.799], [5.433, 10.312, 6.78], [2.826, 4.034, 9.575], [9.521, 9.195, 10.063], [9.819, 7.967, 13.525], [9.619, 8.668, 8.474], [2.504, 10.096, 7.042], [2.319, 4.42, 5.786], [2.261, 8.677, 6.24], [0.765, 8.012, 6.18], [6.846, 7.095, 10.062], [1.303, 0.606, 6.669], [10.314, 9.224, 5.569], [8.378, 6.384, 12.015], [5.412, 8.695, 6.463], [7.575, 3.194, 5.71], [8.724, 2.06, 15.905], [4.956, 9.014, 12.288], [4.01, 3.994, 10.694], [6.866, 6.709, 11.61], [9.071, 0.275, 10.417], [10.069, 3.912, 9.979], [4.936, 7.294, 7.205], [4.359, 5.005, 11.893], [0.505, 2.736, 10.648], [6.409, 2.52, 8.012], [6.594, 1.3, 9.074], [6.242, 6.45, 7.652], [1.878, 2.732, 9.727], [8.523, 5.543, 8.632], [9.779, 6.538, 12.81], [10.264, 0.127, 6.453], [8.162, 1.065, 9.333], [0.822, 3.159, 12.161], [4.183, 9.053, 10.848], [4.273, 4.368, 13.375], [5.922, 5.409, 11.785], [9.132, 2.937, 6.116], [0.816, 5.0, 6.04], [6.099, 10.469, 8.263], [1.994, 7.899, 10.274], [6.217, 2.586, 6.387], [9.75, 4.507, 8.506], [1.934, 5.338, 9.907], [9.269, 3.171, 7.721], [0.504, 5.069, 7.638], [4.152, 6.164, 6.329], [0.719, 6.55, 5.476], [6.174, 7.953, 12.348], [3.755, 4.588, 6.559], [3.298, 6.255, 11.891], [2.544, 9.824, 8.634], [3.454, 4.271, 8.123], [0.579, 6.368, 11.879], [7.463, 6.754, 8.645], [6.69, 2.319, 12.877], [8.057, 0.277, 11.722], [3.888, 0.28, 6.639], [4.923, 3.544, 6.061], [3.234, 8.65, 9.556], [9.679, 10.195, 7.916], [5.954, 5.252, 17.676], [2.467, 1.768, 21.295], [10.242, 1.759, 21.49], [3.872, 7.009, 21.785], [2.5, 0.01, 23.246], [7.751, 0.011, 23.246], [2.242, 1.838, 19.121], [5.166, 9.507, 15.57], [10.235, 5.256, 21.494], [7.745, 3.51, 23.261], [9.039, 0.065, 19.624], [8.662, 5.118, 17.658], [3.592, 3.556, 19.443], [1.85, 4.754, 14.899], [9.118, 3.506, 21.785], [2.496, 3.508, 23.256], [0.061, 0.004, 23.305], [1.109, 3.561, 19.597], [2.459, 5.253, 21.298], [4.417, 7.251, 15.659], [7.709, 5.254, 21.3], [7.338, 5.244, 19.177], [7.718, 1.77, 21.3], [10.242, 8.754, 21.486], [9.357, 7.043, 16.077], [3.63, 6.941, 19.624], [1.209, 1.758, 22.877], [7.748, 7.007, 23.25], [1.16, 7.22, 19.001], [5.307, 7.014, 23.315], [8.57, 5.14, 15.447], [4.886, 0.065, 17.966], [0.899, 1.874, 17.738], [8.86, 3.468, 19.666], [3.872, 3.51, 21.785], [6.46, 1.762, 22.882], [4.988, 8.758, 21.493], [3.63, 1.64, 17.664], [6.369, -0.043, 19.464], [0.848, 9.761, 15.58], [8.802, 6.943, 19.598], [8.699, 1.948, 17.573], [3.415, 5.424, 17.488], [0.057, 7.007, 23.31], [4.913, 3.38, 17.715], [5.311, 0.01, 23.308], [9.123, 7.005, 21.782], [5.304, 3.51, 23.314], [7.539, 8.785, 19.146], [3.877, 0.012, 21.781], [2.496, 7.007, 23.252], [6.455, 5.259, 22.885], [4.993, 1.763, 21.492], [7.454, 1.807, 19.154], [4.985, 5.262, 21.499], [9.978, 6.784, 17.887], [2.466, 8.757, 21.297], [2.203, 5.258, 19.117], [10.223, 3.403, 18.056], [3.771, 8.793, 17.806], [1.208, 8.754, 22.877], [0.705, 5.169, 17.708], [7.718, 8.757, 21.298], [2.408, 8.744, 19.251], [0.054, 3.506, 23.311], [9.128, 0.006, 21.78], [6.458, 8.759, 22.879], [3.543, 0.05, 19.653], [6.324, 7.189, 19.168], [1.204, 5.254, 22.881], [6.329, 3.466, 19.379], [4.749, 6.907, 17.767], [9.48, 8.944, 18.081], [3.602, 5.203, 15.123], [6.109, 1.679, 17.598], [1.389, 1.581, 14.765], [6.52, 9.121, 17.35], [0.874, -0.379, 19.094], [0.728, 3.477, 14.065], [6.903, 5.405, 14.627], [6.459, 9.154, 15.951], [9.878, 3.316, 15.846], [9.771, 5.24, 13.853], [10.048, 9.924, 18.874], [6.054, 3.61, 14.17], [4.715, 3.642, 15.804], [9.39, 9.049, 15.031], [7.507, 3.049, 15.504], [4.508, 8.413, 14.907], [7.425, 8.864, 15.186], [4.073, 8.554, 13.633], [1.066, 0.448, 15.201]]}, "run_times": ["melt and quench of 2 cells with the learned potential PET-MAD, 64 runs (164 atoms): 2,344 to 6,112 s each on 4 vCPUs (AMD EPYC, Intel Xeon).", "r²SCAN relaxation, 128 runs (164 atoms): 100 to 1,274 s each on 16 vCPUs (AMD EPYC, Intel Xeon).", "HSE06 single point, 4 runs (164 atoms): 484 to 896 s each on 16 vCPUs (AMD EPYC, Intel Xeon)."]}